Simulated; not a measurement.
{"formula": "Ag12In3Sn", "space_group": "P4/mmm", "property": "Mössbauer parameters", "of": {"nucleus": "119Sn"}, "method": {"name": "r²SCAN", "program": "dft", "known_error": "In our tests its isomer shifts missed 27 measured ones by 0.12 mm/s on average, and its splittings were typically a quarter off, and too large for tin(II)."}, "notes": ["The parameters are for atoms at rest. Velocities are for the γ ray of 23.87 keV. The splitting has the sign of eQVzz, for the excited level's tabulated quadrupole moment Q of −132 mb (Stone, IAEA, INDC(NDS)-0833, 2021).", "The isomer shift is against CaSnO₃ or SnO₂, from the density at the nucleus by a straight line that is fitted to the measured shifts of 27 sites. How well it ranks similar crystals hasn't been tested.", "Spin–orbit coupling is left out, which can move the gradients at and beside In and Sn. In our tests it moved some heavy elements' by next to nothing, and Bi's in Bi₂Se₃ by over half.", "The remaining notes are on the crystal's structure and ground state.", "r²SCAN puts grey tin, the reference for Sn, about 0.1 eV per atom too far below white tin, the metal (against the real difference in Mehl et al., arXiv:2010.07168). So a metal's formation energy can be about 0.1 eV too high for each Sn atom, as our fit to measured intermetallics also finds, with a wide scatter. That changes its energy above the hull only where elemental Sn is a competing phase."], "caution": "Some of these results are doubtful; see the notes after them.", "structure": {"cell": {"a": 4.182, "c": 16.893}, "sites": [["Ag", "1a", 0, 0, 0], ["Ag", "1b", 0, 0, 0.5], ["Ag", "2g", 0, 0, 0.2491], ["Ag", "4i", 0, 0.5, 0.1244], ["Ag", "4i", 0, 0.5, 0.3733], ["In", "1c", 0.5, 0.5, 0], ["In", "2h", 0.5, 0.5, 0.249], ["Sn", "1d", 0.5, 0.5, 0.5]], "relaxed_in": "r²SCAN", "starting_structure": "a calculated one from the Alexandria database"}, "values": {"sites": {"Sn": {"isomer_shift_mm_per_s": 2.11, "quadrupole_splitting_mm_per_s": -0.1}}}, "ground_state": {"method": "r²SCAN", "program": "dft", "energy_above_hull_meV_per_atom": 23, "magnetic_order": "none"}, "notes_on_the_results": {"notes": ["At Sn, a coarser mesh of k-points changes the quadrupole splitting by 0.04 mm/s.", "So its gradient, in 10²¹ V/m², isn't given as a value: Vzz = +1.25 along c and η = 0.", "By Löwdin's projections, Sn's valence shell holds 1.67 s and 3.21 p electrons, of which the p orbital along the axis of Vzz holds 1.06 electrons, and the two across it 1.07 each on average. These counts move charge from anions to cations, so they compare only between sites with like neighbours, and to about 0.03 electron. In our tests an imbalance of under 0.2 electron followed the gradient poorly. In a few test crystals an s electron was worth about +3.6 mm/s of shift, and a p electron −0.4."]}, "run_times": {"this_property": ["r²SCAN single point with electric field gradients (16 atoms, 676 k-points): 16 s on 16 vCPUs (AMD EPYC).", "r²SCAN single point with electric field gradients (16 atoms, 288 k-points): 51 s on 4 vCPUs (Intel Xeon).", "r²SCAN single point (16 atoms, 726 k-points): 18 s on 16 vCPUs (AMD EPYC).", "Together these used 12 vCPU-minutes."]}}